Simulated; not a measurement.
{"formula": "Ca2CuN", "space_group": "Cmcm", "property": "orbital make-up of the electronic states", "method": {"name": "r²SCAN, with Löwdin's projections of the states", "program": "our DFT code", "known_error": "In our tests on 61 crystals, our DFT code and VASP agreed within 0.05 eV on a centre and 1 point on a share nine times in ten, but another choice of orbitals often changes a share by 10 to 60% of itself, and typically moves a centre by 0.1 eV, or by 0.3 for an early metal's d and 0.7 for a metal's p."}, "notes": ["Our DFT code projects the states on free atoms' orbitals, made orthogonal by Löwdin's method, and our own script averages over energy, so counts and shares are approximate.", "A shell's centre is the mean energy of the middle 80% of its filled states, over all its element's atoms, and its marks are the means around their 10% and 90% points. Its count includes its share of the bonds, so a formally empty shell has one too.", "What a shell has below the lowest energy that is counted, as in the 2s bands of N, O and F, is left out, so its count can be short.", "Energies are from the Fermi level, and states are counted down to −12 eV. A shell may have gaps between its marks, so its centre is a mean and needn't be a level. Weight in a distant band can pull a mark far out, and the centre too.", "Densities of states are of both spins, and are converged to about 5%, except beside narrow peaks and in dips. Those at the Fermi level are averaged over about 0.1 eV, so beside a steep edge they take in its tail.", "The empty d shell of Ca is projected on for the shares, and not for the counts.", "The d shell of Ca is wide enough to take in part of the neighbours' states, so its weight at the Fermi level can be too high."], "caution": "Some of these results are doubtful; see the notes after them.", "structure": {"cell": {"a": 3.561, "b": 18.052, "c": 4.752}, "sites": [["Ca", "4c", 0, 0.1026, 0.25], ["Ca", "4c", 0, 0.2837, 0.25], ["Cu", "4c", 0, 0.4724, 0.25], ["N", "4c", 0, 0.6912, 0.25]], "relaxed_in": "r²SCAN", "starting_structure": "a calculated one from the Alexandria database"}, "values": {"filled_shells": {"Cu 3d": {"electrons_per_atom": 9.9, "centre_eV": -2.57, "lower_mark_eV": -3.1, "upper_mark_eV": -2.0}, "N 2p": {"electrons_per_atom": 4.8, "centre_eV": -1.63, "lower_mark_eV": -2.6, "upper_mark_eV": -1.1}}, "states_at_the_fermi_level_per_eV_per_atom": 0.12, "mean_states_per_eV_per_atom_in_ranges_from_the_fermi_level": {"−1.5 to 0 eV": 0.61, "−0.3 to 0 eV": 0.12, "0 to 0.3 eV": 0.13, "0 to 1.5 eV": 0.34}, "shares_at_the_fermi_level_percent": {"Ca 3d": 32, "N 2p": 13, "Cu 3d": 6, "the rest": 50}, "states_at_the_fermi_level_per_eV_per_atom_of_its_element": {"Ca 3d": 0.075, "Cu 3d": 0.027, "N 2p": 0.059}}, "ground_state": {"method": "r²SCAN", "program": "our DFT code", "energy_above_hull_meV_per_atom": 117, "magnetic_order": "none"}, "notes_on_the_results": {"notes": ["Within 1.5 eV of the Fermi level the density of states, per eV and atom and averaged over about 0.1 eV, is highest (2.06) at −1.35 eV. It stays above half of that from −1.58 to −1.12 eV, which reaches beyond those 1.5 eV. Within 1.5 eV of the Fermi level it is lowest (0.095) at +0.05 eV.", "The rest of the states lies in shells that aren't named, such as most elements' outer s, or in no orbital, as between the atoms. At the Fermi level it is so large that the named shells are a poor description. Most metals' empty p shells aren't projected on, so their neighbours' counts and shares take in part of that weight.", "The remaining notes are on the crystal's structure and ground state.", "The ground state's bands, in r²SCAN, touch or overlap only slightly, and that functional can close a real gap."]}, "run_times": {"this_property": ["Our DFT code, r²SCAN single point with density of states, 2 runs (8 atoms, 800 k-points, 5,054-point k-mesh for the density of states): 64 to 76 s each on 16 vCPUs (Intel Xeon).", "Of these, the runs added for the analysis of the shells (methods run: r²SCAN) used 20 vCPU-minutes.", "Of these, the runs added for the analysis of the Fermi level (methods run: r²SCAN) used 17 vCPU-minutes.", "A calculation may also rest on runs that weren't added for it."]}}